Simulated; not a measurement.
{"formula": "Ba5SrAu5", "space_group": "C2/m", "property": "Bader charges", "method": {"name": "r²SCAN, with Bader's analysis of the density", "program": "our DFT code", "known_error": "In our tests on over 100 crystals, our DFT code's and VASP's mean charges of an element differed by 0.01 e in the median, and by about 0.3 e at most, in perchlorates, where our DFT code's match a calculation with all the electrons."}, "notes": ["Sites are numbered by element in the order of the structure's list, and are given only where an element's atoms differ by 0.05 e or more.", "A Bader charge is not an oxidation state: in a salt it's usually smaller, and in an alloy it also counts how the atoms share the space.", "Our own script averages the atoms' charges, and gives any maximum of the density on a bond between two like atoms of a non-metal or metalloid to those atoms.", "Electrons between the atoms, as in an electride, count as an atom's unless the density has a maximum there.", "The values leave out spin–orbit coupling."], "values": {"mean_charges_e": {"Ba": 1.11, "Sr": 1.39, "Au": -1.39}, "charges_of_unlike_sites_e": {"Ba1": 0.95, "Ba2": 1.16, "Ba3": 1.15, "Au1": -1.35, "Au2": -1.41, "Au3": -1.4}, "mean_basin_volumes_Å3": {"Ba": 36.5, "Sr": 21.6, "Au": 45.5}}, "structure": {"cell": {"a": 14.807, "b": 6.574, "c": 9.35, "beta": 108.52}, "sites": [["Ba", "2a", 0, 0, 0], ["Ba", "4i", 0.3261, 0, 0.1719], ["Ba", "4i", 0.3292, 0, 0.6566], ["Sr", "2c", 0, 0, 0.5], ["Au", "2d", 0, 0.5, 0.5], ["Au", "4i", 0.1592, 0, 0.334], ["Au", "4i", 0.1634, 0, 0.8278]], "relaxed_in": "r²SCAN", "starting_structure": "a calculated one from the Alexandria database"}, "ground_state": {"method": "r²SCAN", "program": "our DFT code", "energy_above_hull_meV_per_atom": 35, "magnetic_order": "none"}, "run_times": {"this_property": ["Our DFT code, r²SCAN single point with Bader charges (11 atoms, 240 k-points): 23 s on 16 vCPUs (AMD EPYC)."]}}